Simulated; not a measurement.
{"material": "Hf0.5Zr0.5O2 with Gd on 6.25% of the cation sites, Ce on 3.12% of the cation sites and compensating vacancies on 1.56% of the O sites, stress-free", "series": ["Hf0.5Zr0.5O2 with 2 X on cation sites, 1 Ce on cation sites and 1 anion vacancy, in a cell of 32 formula units, stress-free: the element X changes", "Hf0.5Zr0.5O2 with 2 Gd on cation sites, 1 X on cation sites and 1 anion vacancy, in a cell of 32 formula units, stress-free: the element X changes", "Fluorite oxides with 2 Gd on cation sites, 1 Ce on cation sites and 1 anion vacancy, in a cell of 32 formula units, stress-free: the host changes", "Hf0.5Zr0.5O2 with 2n Gd on cation sites, n Ce on cation sites and n anion vacancies, in a cell of 32 formula units, stress-free: the number n changes"], "method": "Plane-wave PAW DFT in our DFT code, with static nuclei, in a neutral periodic cell of 32 formula units, Zr15Hf14Gd2CeO63. Structures were searched with the learned potential PET-MAD, which also proposed the steps, and relaxed on r²SCAN+rVV10's forces at the k-point (¼, ¼, ¼). Values in r²SCAN, PBEsol and LDA are each relaxed again in that functional, on its own lattice, and HSE06's are single points on the r²SCAN+rVV10 structures. Energies, gaps and charges are taken on four k-points that include Γ, after a search for lower electronic states, which also tries spin in the main method, and in the others if the gap is narrow. A gap is between the last filled and the first empty level there, a defect's included. The smooth cutoff is centred at 570 eV, or 510 eV in HSE06. The cell's edges are free and its angles held. The polar phase's long axis is a, its polar and spacer layers alternate along b, and its polar axis is c. Space groups are those of the pure oxides. The starting state was tested for a plateau by relaxing its atoms further, towards 0.001 eV/Å, and then its cell if they moved, and any fall of over 0.5 meV per formula unit was kept. The reversed states and any minimum on a route weren't tested so. The cations are in one fixed quasi-random arrangement. The 4f shell of Gd is held in the core. Coordinations are Hoppe's effective ones, with their weighted bond lengths. The dopants' and vacancies' sites aren't searched again in the reversed state, so it can differ in energy. Uniform reversal is a climbing elastic band on which the rows of anions along c are held in step, as is the ions' net shift along a and b. The atoms are otherwise free. A barrier is its top over the starting state. That top wasn't tested for a second unstable direction, so a lower way may lie beside it. The polarisation is half the charge that a reversal moves along c, by Berry phases. Those phases, and the images' and the reversed state's energies, are at (¼, ¼, ¼). The steepest slope is the field along c at which the band's own path would run downhill throughout. Nothing is relaxed in a field, so it only estimates the intrinsic coercive field. Real films switch by nuclei and moving walls, at lower fields. The free path holds no atoms, and its barrier depends on the cell's size. It was searched with PET-MAD, on which its way between the saddles rests. The other methods have only the saddle that is highest in the main one.", "known_errors": ["The checks against measurements give mean differences, for r²SCAN+rVV10 unless another method is named. Our marks were set beforehand. A value's is in brackets, and changes between compositions or stresses have to be within 50% of their size, with 80% going the right way.", "The polarisation by the tetragonal route, against spontaneous ones inferred from Y-doped HfO2 films: 12% off on 3 values (mark 20%). This met our marks.", "That polarisation, against √3 times the remanent one of (111) HfO2 films with Ce, Y or Zr: 2.1 times as large on 5 values (mark 20%); the changes are 46% off; 2 of 2 go the right way. This missed our marks. A remanent value counts only the part of a film that is polar and switches.", "The steepest slope of a uniform reversal's energy against its polarisation, on the route where it's least, against the coercive fields along c of (111) HfO2 films with Ce, Y or Zr: 7.7 times as large on 5 values (mark 50%). This missed our marks. Films switch by nuclei and moving walls.", "Barriers have no measured values. Other dopants weren't checked, nor the effects of vacancies or strain.", "VASP's r²SCAN+rVV10 differs by 4% on 22 barriers (of 74 meV per formula unit on average).", "In undoped crystals, on 24 barriers (of 106 meV per formula unit on average), the differences from the RPA are 5% for r²SCAN+rVV10, 7% for r²SCAN, 5% for PBEsol, 9% for LDA and 12% for HSE06.", "The free path is searched twice, the second time harder, and the lower sound one is kept. ", "Our DFT code warns that the Berry phases' mesh is coarse, but 2×2×4 k-points changed 15 polarisations by 0.3% at most.", "Another quasi-random arrangement of the dopants changed 48 uniform barriers by 11% on average, and 37 meV per formula unit at most."], "starting_state": {"r²SCAN+rVV10": {"a_b_c_A": [5.274, 5.074, 5.109], "volume_per_cation_site_A3": 34.18, "by_element": {"Gd": {"coordination": 6.9, "bond_A": 2.312, "bader_charge_e": 2.21}, "Hf": {"coordination": 6.7, "bond_A": 2.131, "bader_charge_e": 2.73}, "Zr": {"coordination": 6.6, "bond_A": 2.144, "bader_charge_e": 2.69}, "Ce": {"coordination": 6.5, "bond_A": 2.271, "bader_charge_e": 2.37}, "O": {"coordination": 3.4, "bond_A": 2.146, "bader_charge_e": -1.35}}, "mean_anion_shifts_from_fluorite_A": {"tetragonal_along_a": 0.335, "polar_along_c": 0.262, "antipolar_along_c": 0.258}}, "gap_eV": {"r²SCAN+rVV10": 2.04, "HSE06": 3.58}}, "uniform_reversal": {"by the tetragonal structure": {"motion": "The threefold oxygens go back through their fluorite sites, and the same layers end polar.", "barrier_meV_per_formula_unit": {"r²SCAN+rVV10": 46.8, "r²SCAN": 46.9, "PBEsol": 43.3, "LDA": 38.7, "HSE06": 43.5}, "polarisation_uC_per_cm2": {"r²SCAN+rVV10": 46.2, "r²SCAN": 44.6, "PBEsol": 46.7, "LDA": 47.8}, "steepest_slope_as_a_field_there_and_back_MV_per_cm": {"r²SCAN+rVV10": [10.0, 6.1], "r²SCAN": [9.9, 6.0], "PBEsol": [9.5, 5.9], "LDA": [8.9, 4.8]}, "reversed_state's_energy_meV_per_formula_unit": {"r²SCAN+rVV10": 29.6, "r²SCAN": 28.8, "PBEsol": 27.0, "LDA": 27.6}, "r²SCAN+rVV10": {"band": "It began as a straight one by the undistorted tetragonal structure, since a band by way of the relaxed tetragonal minimum was higher.", "anions'_mean_travel_against_the_cations_A": 0.51, "effective_charge_of_an_anion_over_that_travel_e": -1.96, "images": {"charge_switched_uC_per_cm2": [0.0, 6.0, 12.4, 19.5, 29.1, 35.6, 45.6, 55.5, 64.3, 71.1, 79.9, 86.6, 92.5], "energy_meV_per_formula_unit": [0.0, 5.2, 17.5, 31.3, 38.0, 36.9, 35.5, 39.4, 45.0, 46.6, 42.1, 33.6, 29.6], "largest_force_left_eV_per_A": 0.07}}, "top": {"r²SCAN+rVV10": {"a_b_c_A": [5.232, 5.11, 5.109], "volume_per_cation_site_A3": 34.15, "by_element": {"Gd": {"coordination": 7.2, "bond_A": 2.324, "bader_charge_e": 2.21}, "Hf": {"coordination": 6.4, "bond_A": 2.128, "bader_charge_e": 2.73}, "Zr": {"coordination": 6.5, "bond_A": 2.146, "bader_charge_e": 2.69}, "Ce": {"coordination": 6.3, "bond_A": 2.241, "bader_charge_e": 2.38}, "O": {"coordination": 3.3, "bond_A": 2.148, "bader_charge_e": -1.36}}, "mean_anion_shifts_from_fluorite_A": {"tetragonal_along_a": 0.278, "polar_along_c": -0.124, "antipolar_along_c": -0.1}}, "gap_eV": {"r²SCAN+rVV10": 2.47, "HSE06": 4.0}}}, "with the layers changing roles": {"motion": "The spacer layers turn polar as the polar ones turn into spacers. Halfway is the Pbcn structure, or the tetragonal one where the antipolar shift vanishes.", "barrier_meV_per_formula_unit": {"r²SCAN+rVV10": 45.0, "r²SCAN": 44.1, "PBEsol": 42.3, "LDA": 39.7, "HSE06": 42.0}, "polarisation_uC_per_cm2": {"r²SCAN+rVV10": 45.9, "r²SCAN": 43.9, "PBEsol": 46.1, "LDA": 48.0}, "steepest_slope_as_a_field_there_and_back_MV_per_cm": {"r²SCAN+rVV10": [10.1, 6.8], "r²SCAN": [10.1, 6.6], "PBEsol": [9.9, 6.4], "LDA": [9.0, 6.0]}, "reversed_state's_energy_meV_per_formula_unit": {"r²SCAN+rVV10": 22.9, "r²SCAN": 21.3, "PBEsol": 21.9, "LDA": 24.5}, "antipolar_shift_near_halfway_A": {"r²SCAN+rVV10": 0.02, "r²SCAN": 0.02, "PBEsol": 0.02, "LDA": 0.01}, "r²SCAN+rVV10": {"anions'_mean_travel_against_the_cations_A": 0.509, "effective_charge_of_an_anion_over_that_travel_e": -1.95, "images": {"charge_switched_uC_per_cm2": [0.0, 5.1, 10.4, 15.7, 21.7, 28.5, 31.6, 45.3, 57.1, 66.5, 70.1, 76.3, 81.6, 86.8, 91.8], "energy_meV_per_formula_unit": [0.0, 3.7, 12.9, 24.3, 34.1, 38.8, 39.0, 36.1, 40.9, 44.9, 44.5, 40.1, 33.1, 26.0, 22.9], "largest_force_left_eV_per_A": 0.07}}, "top": {"r²SCAN+rVV10": {"a_b_c_A": [5.239, 5.11, 5.108], "volume_per_cation_site_A3": 34.18, "by_element": {"Gd": {"coordination": 7.5, "bond_A": 2.33, "bader_charge_e": 2.22}, "Hf": {"coordination": 6.3, "bond_A": 2.125, "bader_charge_e": 2.73}, "Zr": {"coordination": 6.4, "bond_A": 2.142, "bader_charge_e": 2.69}, "Ce": {"coordination": 6.1, "bond_A": 2.241, "bader_charge_e": 2.37}, "O": {"coordination": 3.2, "bond_A": 2.145, "bader_charge_e": -1.36}}, "mean_anion_shifts_from_fluorite_A": {"tetragonal_along_a": 0.28, "polar_along_c": -0.098, "antipolar_along_c": 0.1}}, "gap_eV": {"r²SCAN+rVV10": 2.37, "HSE06": 3.87}}}, "across the cation planes": {"motion": "The threefold oxygens go on through a plane of cations, by the Pbcm structure. That moves charge the opposite way to the other two routes.", "barrier_meV_per_formula_unit": {"r²SCAN+rVV10": 140.0, "r²SCAN": 149.6, "PBEsol": 143.0, "LDA": 142.6, "HSE06": 167.7}, "polarisation_uC_per_cm2": {"r²SCAN+rVV10": 67.7, "r²SCAN": 69.0, "PBEsol": 67.9, "LDA": 68.0}, "steepest_slope_as_a_field_there_and_back_MV_per_cm": {"r²SCAN+rVV10": [14.9, 20.6], "r²SCAN": [16.7, 22.2], "PBEsol": [16.6, 20.9], "LDA": [16.0, 20.6]}, "reversed_state's_energy_meV_per_formula_unit": {"r²SCAN+rVV10": 19.4, "r²SCAN": 19.1, "PBEsol": 17.6, "LDA": 18.4}, "r²SCAN+rVV10": {"anions'_mean_travel_against_the_cations_A": 0.721, "effective_charge_of_an_anion_over_that_travel_e": -2.04, "images": {"charge_switched_uC_per_cm2": [0.0, 6.8, 16.8, 30.8, 48.6, 69.0, 89.7, 107.4, 120.5, 128.1, 135.4], "energy_meV_per_formula_unit": [0.0, 7.5, 36.9, 78.9, 122.2, 139.8, 122.4, 88.4, 65.5, 37.8, 19.4], "largest_force_left_eV_per_A": 0.07}}, "top": {"r²SCAN+rVV10": {"a_b_c_A": [5.306, 5.015, 5.048], "volume_per_cation_site_A3": 33.58, "by_element": {"Gd": {"coordination": 7.0, "bond_A": 2.335, "bader_charge_e": 2.2}, "Hf": {"coordination": 6.0, "bond_A": 2.102, "bader_charge_e": 2.71}, "Zr": {"coordination": 6.2, "bond_A": 2.135, "bader_charge_e": 2.67}, "Ce": {"coordination": 6.0, "bond_A": 2.27, "bader_charge_e": 2.39}, "O": {"coordination": 3.1, "bond_A": 2.117, "bader_charge_e": -1.35}}, "mean_anion_shifts_from_fluorite_A": {"tetragonal_along_a": 0.338, "polar_along_c": 0.624, "antipolar_along_c": 0.621}}, "gap_eV": {"r²SCAN+rVV10": 1.97, "HSE06": 3.45}}}}, "easiest_uniform_route": {"r²SCAN+rVV10": "with the layers changing roles or by the tetragonal structure (within 2 meV)", "r²SCAN": "with the layers changing roles", "PBEsol": "with the layers changing roles or by the tetragonal structure (within 2 meV)", "LDA": "by the tetragonal structure or with the layers changing roles (within 2 meV)", "HSE06": "with the layers changing roles or by the tetragonal structure (within 2 meV)"}, "lowest_free_path_found": {"search": "PET-MAD relaxed 14 paths, towards 3 reversed states. The one that was kept, by its r²SCAN+rVV10 top, began as the route with the layers changing roles, taken as a moving front. It has 2 high summits in PET-MAD, of which r²SCAN+rVV10 refined 1.", "barrier_meV_per_formula_unit": {"r²SCAN+rVV10": 34.8, "r²SCAN": 34.3, "PBEsol": 32.6, "LDA": 30.7, "HSE06": 32.6}, "r²SCAN+rVV10": {"barrier_eV_per_cell": 1.11, "barrier_over_the_lowest_uniform_one": 0.77, "rows_of_oxygen_at_the_top": {"under a fifth of the way": 1, "on their way": 9, "over four fifths of the way": 6}}, "top": {"r²SCAN+rVV10": {"a_b_c_A": [5.242, 5.108, 5.112], "volume_per_cation_site_A3": 34.22, "by_element": {"Gd": {"coordination": 7.5, "bond_A": 2.337, "bader_charge_e": 2.22}, "Hf": {"coordination": 6.4, "bond_A": 2.124, "bader_charge_e": 2.73}, "Zr": {"coordination": 6.5, "bond_A": 2.144, "bader_charge_e": 2.69}, "Ce": {"coordination": 6.1, "bond_A": 2.262, "bader_charge_e": 2.37}, "O": {"coordination": 3.3, "bond_A": 2.146, "bader_charge_e": -1.35}}, "mean_anion_shifts_from_fluorite_A": {"tetragonal_along_a": 0.289, "polar_along_c": -0.114, "antipolar_along_c": 0.134}}, "gap_eV": {"r²SCAN+rVV10": 2.18, "HSE06": 3.64}}}, "changes": {"from": "Hf0.5Zr0.5O2, stress-free", "the barrier to uniform reversal by the tetragonal structure, in meV per formula unit": {"r²SCAN+rVV10": -15.4, "r²SCAN": -14.2, "PBEsol": -15.9, "LDA": -18.2, "HSE06": -15.9, "methods_agree_on_the_sign": "yes"}, "the barrier to uniform reversal with the layers changing roles, in meV per formula unit": "Not compared, as the two cases' bands pass by different structures halfway.", "the barrier to uniform reversal across the cation planes, in meV per formula unit": {"r²SCAN+rVV10": -8.2, "r²SCAN": -12.2, "PBEsol": -9.4, "LDA": -5.7, "HSE06": -13.8, "methods_agree_on_the_sign": "yes"}, "the barrier on the lowest free path found, in meV per formula unit": {"methods_agree_on_the_sign": "yes", "note": "The two paths lead to different reversed states, by different routes, which the methods can rank differently."}, "the polarisation that reverses by the tetragonal structure, in μC/cm²": {"r²SCAN+rVV10": -7.6, "r²SCAN": -7.4, "PBEsol": -7.8, "LDA": -8.9, "methods_agree_on_the_sign": "yes"}, "the polarisation that reverses across the cation planes, in μC/cm²": {"r²SCAN+rVV10": 0.4, "r²SCAN": 0.5, "PBEsol": 0.9, "LDA": 1.3, "methods_agree_on_the_sign": "yes"}}, "r²SCAN+rVV10_structure_at_the_top_with_the_layers_changing_roles": {"cell_A": [[10.478, 0.0, 0.0], [0.0, 10.22, 0.0], [0.0, 0.0, 10.215]], "fractional_positions": {"Gd": "0.9999 0.9940 0.0259; 0.5026 0.4977 0.5174", "Hf": "0.0077 0.9974 0.5278; 0.9978 0.2570 0.7742; 0.0110 0.4923 0.5271; 0.9860 0.7563 0.2783; 0.2613 0.2495 0.5239; 0.2605 0.7574 0.5309; 0.5050 0.2443 0.2724; 0.4943 0.2628 0.7802; 0.5121 0.5193 0.0102; 0.4963 0.7621 0.2766; 0.7466 0.9946 0.7735; 0.7574 0.2488 0.0146; 0.7595 0.2565 0.5294; 0.7585 0.7536 0.0169", "Zr": "0.9873 0.2526 0.2782; 0.0008 0.5009 0.0193; 0.9948 0.7482 0.7696; 0.2379 0.9945 0.2826; 0.2436 0.9936 0.7749; 0.2389 0.2323 0.0043; 0.2453 0.5028 0.7757; 0.2597 0.7613 0.0297; 0.5056 0.0096 0.0242; 0.5095 0.0015 0.5269; 0.4917 0.7606 0.7740; 0.7446 0.0037 0.2753; 0.7371 0.5016 0.2713; 0.7466 0.4993 0.7688; 0.7569 0.7547 0.5217", "Ce": "0.2403 0.5023 0.2720", "O": "0.1583 0.1121 0.1375; 0.0855 0.1117 0.3805; 0.1686 0.1092 0.6258; 0.1083 0.1274 0.8808; 0.1023 0.3635 0.1440; 0.1394 0.3633 0.4074; 0.1074 0.3677 0.6505; 0.1443 0.3735 0.8954; 0.1606 0.6064 0.1103; 0.0844 0.6147 0.3799; 0.1596 0.6135 0.6277; 0.0906 0.6103 0.8719; 0.1129 0.8533 0.1565; 0.1439 0.8686 0.4057; 0.1065 0.8688 0.6491; 0.1480 0.8648 0.8941; 0.4015 0.1697 0.1202; 0.3437 0.1293 0.3845; 0.4234 0.1493 0.6283; 0.3522 0.1306 0.8753; 0.3876 0.3708 0.3703; 0.3520 0.3815 0.6489; 0.3919 0.3826 0.9115; 0.4079 0.6396 0.1344; 0.3431 0.6442 0.3867; 0.4015 0.6492 0.6398; 0.3495 0.6344 0.8882; 0.3565 0.8966 0.1492; 0.3968 0.8806 0.4033; 0.3573 0.8918 0.6489; 0.3954 0.8837 0.9025; 0.6477 0.1315 0.1381; 0.5921 0.1077 0.3800; 0.6728 0.1056 0.6244; 0.6016 0.1325 0.8852; 0.5658 0.3906 0.1504; 0.6496 0.3595 0.3888; 0.6157 0.3579 0.6521; 0.6446 0.3849 0.9014; 0.6618 0.6185 0.1202; 0.5949 0.6220 0.3669; 0.6636 0.6164 0.6303; 0.6033 0.6342 0.8780; 0.5990 0.8809 0.1494; 0.6470 0.8706 0.3974; 0.6066 0.8702 0.6513; 0.6439 0.8863 0.9055; 0.8919 0.1440 0.1398; 0.8381 0.1419 0.3855; 0.9196 0.1441 0.6297; 0.8490 0.1290 0.8815; 0.8391 0.3873 0.1412; 0.8944 0.3894 0.3980; 0.8625 0.3858 0.6486; 0.8953 0.3709 0.8989; 0.9143 0.6431 0.1267; 0.8358 0.6457 0.3719; 0.9109 0.6384 0.6240; 0.8480 0.6232 0.8860; 0.8467 0.8768 0.1531; 0.8966 0.8895 0.3989; 0.8570 0.8870 0.6445; 0.8863 0.8663 0.8890"}}, "run_times": ["tighter r²SCAN+rVV10 relaxations of the phases in our DFT code, 12 runs (95 atoms): 54 to 157 s each on 8 vCPUs (AMD EPYC, Intel Xeon).", "one route's r²SCAN+rVV10 relaxations and elastic bands in our DFT code, with starts and steps from PET-MAD, 4 runs (95 atoms): 493 to 1,986 s each on 8 vCPUs (AMD EPYC, Intel Xeon).", "a search for paths with PET-MAD, and its r²SCAN+rVV10 saddles in our DFT code, 2 runs (95 atoms): 1,227 to 2,209 s each on 16 vCPUs (Intel Xeon).", "r²SCAN+rVV10 single points in our DFT code, with a search for lower electronic states and Bader charges (95 atoms): 2,875 s on 8 vCPUs (Intel Xeon).", "the phases, bands and saddle relaxed again in r²SCAN, in our DFT code, with steps from PET-MAD (95 atoms): 2,492 s on 8 vCPUs (Intel Xeon).", "tighter r²SCAN relaxations of the phases in our DFT code (95 atoms): 291 s on 8 vCPUs (Intel Xeon).", "r²SCAN single points in our DFT code, with a search for lower electronic states (95 atoms): 1,338 s on 8 vCPUs (Intel Xeon).", "the phases, bands and saddle relaxed again in PBEsol, in our DFT code, with steps from PET-MAD (95 atoms): 1,274 s on 8 vCPUs (AMD EPYC).", "tighter PBEsol relaxations of the phases in our DFT code (95 atoms): 208 s on 8 vCPUs (Intel Xeon).", "PBEsol single points in our DFT code, with a search for lower electronic states (95 atoms): 453 s on 8 vCPUs (AMD EPYC).", "the phases, bands and saddle relaxed again in LDA, in our DFT code, with steps from PET-MAD (95 atoms): 1,510 s on 8 vCPUs (Intel Xeon).", "tighter LDA relaxations of the phases in our DFT code (95 atoms): 218 s on 8 vCPUs (Intel Xeon).", "LDA single points in our DFT code, with a search for lower electronic states (95 atoms): 844 s on 8 vCPUs (Intel Xeon).", "HSE06 single points in our DFT code, with a search for lower electronic states (95 atoms): 5,666 s on 16 vCPUs (Intel Xeon).", "r²SCAN+rVV10 single points in our DFT code, with a search for lower electronic states and Berry phases (95 atoms): 2,191 s on 8 vCPUs (AMD EPYC).", "r²SCAN single points in our DFT code, with a search for lower electronic states and Berry phases (95 atoms): 3,662 s on 8 vCPUs (Intel Xeon).", "PBEsol single points in our DFT code, with a search for lower electronic states and Berry phases (95 atoms): 1,798 s on 8 vCPUs (Intel Xeon).", "LDA single points in our DFT code, with a search for lower electronic states and Berry phases (95 atoms): 1,395 s on 8 vCPUs (Intel Xeon).", "r²SCAN+rVV10 single points in our DFT code, with a search for lower electronic states, 2 runs (95 atoms): 325 to 595 s each on 8 vCPUs (Intel Xeon)."]}